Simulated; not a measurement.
{"formula": "LaCu2", "space_group": "P6/mmm", "property": "phonon spectrum", "method": {"name": "harmonic phonons by finite displacements in r²SCAN", "program": "The DFT code for the forces and phonopy 4.13 for the interpolation, with our own scripts for the force constants and sums", "known_error": "In our tests on crystals that r²SCAN makes metals without moments, the entropy at 298 K was typically 2% from the measured one and at worst 13% too low (13 crystals), the highest optical frequency at Γ, without any longitudinal shift, typically 4% and at worst 14% (14), and the zone's boundary wasn't tested."}, "notes": ["The force constants are from frozen waves at 12 distinct wavevectors, on a superlattice that is at least 15 Å across.", "The electrons are smeared by 0.15 eV, which weakens any anomaly that comes from the Fermi surface.", "The sums over the modes are given whether or not the crystal survives to each temperature, and leave out anharmonicity, thermal expansion and the electrons' part.", "The k-points can move a metal's low modes far: in our tests a denser mesh raised one by half in one metal, and made a large imaginary one real in another.", "An instability that the Fermi surface causes between the calculated wavevectors could be missed, as could a weak one to a uniform strain.", "The Debye temperature is that of a Debye spectrum with the same mean frequency, and can lie far from the usual one, which rests on the sound waves.", "The dispersion's lines are in the reciprocal axes of the conventional cell, and run from Γ up to the wave that doubles the primitive cell. A point with * is interpolated, which is least sure for the lowest branches, and can make a real mode imaginary."], "structure": {"cell": {"a": 4.297, "c": 3.872}, "sites": [["La", "1a", 0, 0, 0], ["Cu", "2d", "1/3", "2/3", 0.5]], "relaxed_in": "r²SCAN", "starting_structure": "a measured one from the Crystallography Open Database"}, "values": {"has_imaginary_modes": false, "highest_frequency_cm-1": 194, "optical_frequencies_at_gamma_cm-1": [118, 118, 122, 124, 183, 183], "frequencies_at_zone_boundary_cm-1": {"L": [43, 85, 96, 96, 98, 116, 136, 171, 184], "A": [61, 61, 81, 81, 100, 106, 111, 184, 184], "M": [66, 71, 91, 99, 104, 116, 138, 172, 185]}, "dispersion_cm-1": {"(ζ, 0, 0)": {"ζ = 0": [0, 0, 0, 118, 118, 122, 124, 183, 183], "ζ = 1/8*": [15, 18, 44, 116, 117, 120, 123, 182, 183], "ζ = 1/4": [35, 35, 82, 111, 116, 117, 120, 179, 184], "ζ = 3/8*": [54, 57, 101, 101, 107, 117, 128, 174, 185], "ζ = 1/2": [66, 71, 91, 99, 104, 116, 138, 172, 185]}, "(ζ, ζ, 0)": {"ζ = 0": [0, 0, 0, 118, 118, 122, 124, 183, 183], "ζ = 1/6*": [40, 41, 89, 111, 116, 117, 117, 176, 186], "ζ = 1/4": [64, 66, 94, 104, 108, 111, 137, 166, 191], "ζ = 1/3*": [77, 84, 84, 98, 105, 105, 155, 155, 194], "ζ = 1/2": [66, 71, 91, 99, 104, 116, 138, 172, 185]}, "(0, 0, ζ)": {"ζ = 0": [0, 0, 0, 118, 118, 122, 124, 183, 183], "ζ = 1/8*": [16, 16, 37, 115, 115, 120, 125, 183, 183], "ζ = 1/4": [32, 32, 66, 107, 107, 117, 123, 182, 182], "ζ = 3/8*": [49, 49, 87, 93, 93, 112, 116, 183, 183], "ζ = 1/2": [61, 61, 81, 81, 100, 106, 111, 184, 184]}}, "density_of_states": {"bin_width_cm-1": 10, "percent_of_modes": [0, 0, 1, 1, 3, 6, 5, 6, 5, 13, 12, 14, 5, 4, 2, 1, 3, 6, 11, 2]}, "mean_frequency_cm-1": 113, "mean_frequency_by_element_cm-1": {"La": 86, "Cu": 126}, "debye_temperature_of_the_mean_frequency_K": 217, "widest_gap_cm-1": 0, "zero_point_energy_meV_per_atom": 21.0, "vibrational_free_energy_meV_per_atom": {"50 K": 20, "100 K": 14, "200 K": -13, "298 K": -52, "600 K": -215, "1000 K": -491}, "vibrational_entropy_J_per_K_mol_atoms": {"50 K": 6.5, "100 K": 17.7, "200 K": 33.0, "298 K": 42.5, "600 K": 59.7, "1000 K": 72.4}, "isochoric_heat_capacity_J_per_K_mol_atoms": {"50 K": 11.8, "100 K": 19.8, "200 K": 23.5, "298 K": 24.3, "600 K": 24.8, "1000 K": 24.9}, "isochoric_specific_heat_at_298_K_J_per_g_K": 0.274, "mean_on_site_force_constant_N_per_m": {"La": 67, "Cu": 67}, "rms_displacement_along_one_axis_at_298_K_Å": {"La": 0.109, "Cu": 0.117}, "rms_displacement_along_one_axis_at_0_K_Å": {"La": 0.04, "Cu": 0.05}, "rms_displacement_by_axis_at_298_K_Å": {"La": {"c": 0.103, "perpendicular to c": 0.112}, "Cu": {"c": 0.133, "perpendicular to c": 0.108}}}, "ground_state": {"method": "r²SCAN", "program": "dft", "energy_above_hull_meV_per_atom": 0, "magnetic_order": "none"}, "notes_on_the_results": {"notes": ["The zone's boundary is listed only where a wave doubles the cell. The softest mode there has 61% of its kinetic energy on Cu and 39% on La. Cu moves furthest.", "The spectrum has no gap wider than 6 cm⁻¹."]}, "run_times": {"this_property": ["r²SCAN single point (3 atoms, 3,072 k-points): 14 s on 4 vCPUs (AMD EPYC).", "r²SCAN single point, 26 runs: from 22 s (3 atoms, 3,072 k-points) to 94 s (12 atoms, 768 k-points) on 16 vCPUs (AMD EPYC), summing to 28 min.", "phonopy, phonon spectrum and thermal properties from given force constants (3 atoms): 2 s on 4 vCPUs (AMD EPYC).", "phonopy, phonon density of states from given force constants (3 atoms): 2 s on 4 vCPUs (AMD EPYC).", "phonopy, phonon dispersion from given force constants (3 atoms): 2 s on 4 vCPUs (AMD EPYC).", "Together these used 7.6 vCPU-hours."]}}